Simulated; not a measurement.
{"formula": "V7Ga3H2", "space_group": "Cmmm", "property": "plasma frequency and Fermi velocity", "method": {"name": "r²SCAN", "program": "The DFT code and BoltzTraP2 26.3.1", "known_error": "In our tests on 28 metals, its plasma frequencies missed the measured ones by 13% in the median and were mostly too high, most of all in the magnets Fe and FeSn, at 1.7 and 2.6 times the measured."}, "notes": ["BoltzTraP2 interpolated the bands from 663 irreducible k-points. The sums over the Fermi surface are at 300 K, without spin–orbit coupling. The plasma frequency is Drude's, unscreened. All electrons are taken to have one mean free path λ, which isn't calculated. Correlations that make electrons heavier are left out."], "values": {"plasma_frequency_eV": 2.85, "rms_fermi_velocity_1e5_m_per_s": 2.74, "resistivity_times_mean_free_path_1e-16_ohm_m2": 17.5, "lowest_plasma_frequency_eV": 2.36, "highest_plasma_frequency_eV": 3.21, "resistivity_times_mean_free_path_along_best_axis_1e-16_ohm_m2": 14.5, "resistivity_times_mean_free_path_along_worst_axis_1e-16_ohm_m2": 24.4}, "structure": {"cell": {"a": 3.678, "b": 19.923, "c": 3.782}, "sites": [["V", "2a", 0, 0, 0], ["V", "4i", 0, 0.2026, 0], ["V", "4i", 0, 0.3983, 0], ["V", "4j", 0, 0.0989, 0.5], ["Ga", "2c", 0.5, 0, 0.5], ["Ga", "4j", 0, 0.3031, 0.5], ["H", "4i", 0, 0.0989, 0]], "relaxed_in": "r²SCAN", "starting_structure": "a calculated one from the Open Quantum Materials Database"}, "ground_state": {"method": "r²SCAN", "program": "dft", "energy_above_hull_meV_per_atom": 0, "magnetic_order": "none"}, "notes_on_the_results": {"notes": ["The plasma frequency is 3.21 eV along a, 2.92 along b and 2.36 along c, with a root mean square of 2.85. On their own k-mesh, these sums have 0.48 states per eV and atom at the Fermi level.", "The resistivity times λ is 14.5 × 10⁻¹⁶ Ω m² along a, 16.3 along b and 24.4 along c, with a harmonic mean of 17.5."]}, "run_times": {"this_property": ["r²SCAN single point with band energies, 5 runs (12 atoms, 432 k-points): from 4 s (bands at 108 k-points) to 22 s (bands at 663 k-points) on 16 vCPUs, summing to 61 s.", "BoltzTraP2, band interpolation and Boltzmann transport, 3 runs (12 atoms): from 3 s (7 bands, 108 irreducible k-points) to 4 s (8 bands, 663 irreducible k-points) on 4 vCPUs (AMD EPYC), summing to 10 s.", "Together these used 17 vCPU-minutes."]}}